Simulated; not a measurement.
{"formula": "NbMoCr4", "space_group": "F-43m", "property": "orbital make-up of the electronic states", "method": {"name": "r²SCAN, with Löwdin's projections of the states", "program": "our DFT code", "known_error": "In our tests on 61 crystals, our DFT code and VASP agreed within 0.05 eV on a centre and 1 point on a share nine times in ten, but another choice of orbitals often changes a share by 10 to 60% of itself, and typically moves a centre by 0.1 eV, or by 0.3 for an early metal's d and 0.7 for a metal's p."}, "notes": ["Our DFT code projects the states on free atoms' orbitals, made orthogonal by Löwdin's method, and our own script averages over energy, so counts and shares are approximate.", "A shell's centre is the mean energy of the middle 80% of its filled states, over all its element's atoms, and its marks are the means around their 10% and 90% points. Its count includes its share of the bonds, so a formally empty shell has one too.", "Energies are from the Fermi level, and states are counted down to −17 eV. A shell may have gaps between its marks, so its centre is a mean and needn't be a level. Weight in a distant band can pull a mark far out, and the centre too.", "Densities of states are of both spins, and are converged to about 5%, except beside narrow peaks and in dips. Those at the Fermi level are averaged over about 0.1 eV, so beside a steep edge they take in its tail.", "The rest of the states lies in shells that aren't named, such as most elements' outer s, or in no orbital, as between the atoms. Most metals' empty p shells aren't projected on, so their neighbours' counts and shares take in part of that weight.", "The remaining notes are on the crystal's structure and ground state.", "r²SCAN puts the magnetic metals Cr, Fe and Co too low in energy beside many of their compounds, so one that has been made can seem unstable, most of all where that element is among its competing phases."], "caution": "The crystal's structure or ground state is in some doubt; see the notes after the results.", "structure": {"cell": {"a": 6.843}, "sites": [["Nb", "4a", 0, 0, 0], ["Mo", "4c", 0.25, 0.25, 0.25], ["Cr", "16e", 0.6249, 0.6249, 0.6249]], "relaxed_in": "r²SCAN", "starting_structure": "a calculated one from the Alexandria database"}, "values": {"filled_shells": {"Nb 4d": {"electrons_per_atom": 4.2, "centre_eV": -2.48, "lower_mark_eV": -4.4, "upper_mark_eV": -0.7}, "Mo 4d": {"electrons_per_atom": 5.2, "centre_eV": -2.54, "lower_mark_eV": -4.3, "upper_mark_eV": -0.8}, "Cr 3d": {"electrons_per_atom": 5.1, "centre_eV": -2.19, "lower_mark_eV": -4.0, "upper_mark_eV": -0.7}}, "states_at_the_fermi_level_per_eV_per_atom": 1.14, "mean_states_per_eV_per_atom_in_ranges_from_the_fermi_level": {"−1.5 to 0 eV": 0.94, "−0.3 to 0 eV": 1.05, "0 to 0.3 eV": 1.45, "0 to 1.5 eV": 1.31}, "shares_at_the_fermi_level_percent": {"Cr 3d": 61, "Mo 4d": 17, "Nb 4d": 16, "the rest": 6}, "states_at_the_fermi_level_per_eV_per_atom_of_its_element": {"Nb 4d": 1.09, "Mo 4d": 1.18, "Cr 3d": 1.04}}, "ground_state": {"method": "r²SCAN", "program": "our DFT code", "energy_above_hull_meV_per_atom": 282, "magnetic_order": "ferromagnetic", "kind_of_order_is_decided_in_this_method": false}, "notes_on_the_results": {"notes": ["Within 1.5 eV of the Fermi level the density of states, per eV and atom and averaged over about 0.1 eV, is highest (2.00) at +1.45 eV. Within 1.5 eV of the Fermi level it is lowest (0.41) at −0.80 eV.", "The remaining notes are on the crystal's structure and ground state.", "The magnetic order is undecided, since the lowest states are too close to rank with confidence. DFT often gives a metal weak moments that the real one lacks, so this one's may not be real."]}, "run_times": {"this_property": ["Our DFT code, r²SCAN single point with density of states (6 atoms, 9×9×9 k-mesh, 17×17×17 k-mesh for the density of states, spin-polarised): 1.9 min on 4 vCPUs (Intel Xeon)."]}}